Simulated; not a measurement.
{"film": "Cu", "face": "Cu(111)", "precursor": "[CuCl]3", "co_reactants": ["(CH3)2NNH2"], "about": "A calculated cycle of thermal atomic layer deposition (ALD), in growth on one face of the film itself, so it says nothing of nucleation on another material. Its values are calculated, and use a measurement only where they say so. The precursor and the process may never have been tried, and volatility wasn't calculated. * marks an adsorbed species, (g) a gas and (s) a solid. Formulas show which atoms are joined, and no multiple bonds.", "caveat": "In rev-vdW-DF2's tests of this slab with Cl, CO and an adatom, a finer k-mesh than the energies' moved an energy of adsorption by up to 0.02 eV (1.4%), a wider cell (where the site was the same) by 0.03 eV (2.2%), and more held layers by 0.04 eV (3.0%), where the percentages are of those energies' mean size.", "series": ["Thermal ALD on Cu(111) with (CH3)2NNH2, in which the metal's precursor changes", "Thermal ALD on Cu(111) from [CuCl]3, in which the co-reactant changes", "Thermal ALD from [CuCl]3 and (CH3)2NNH2, in which the film or its face changes"], "conditions": "[CuCl]3 at 10 Pa for 2 s, then (CH3)2NNH2 at 100 Pa for 10 s, each followed by 5 s in vacuum. Single CuCl units are in equilibrium with larger molecules, which are taken to land as such units with no barrier.", "method": {"slab": "The slab was cut from the crystal at rev-vdW-DF2's lattice (a = 3.608 Å), and is 6.2 Å thick, with its lowest 50% of atoms held.", "dft": "Plane-wave PAW DFT in our DFT code. Each adsorbed fragment and each step was calculated alone on a slab about 11 to 14 Å wide. Learned potentials proposed poses and paths, and rev-vdW-DF2 gave the structures and the adsorbates' harmonic vibrations. r²SCAN+rVV10, optB88-vdW and RPBE are single points on those. optB88-vdW is close kin to rev-vdW-DF2, so their agreement shows little. RPBE has no dispersion, and can leave a molecule unbound on those structures, which acts as a false barrier to its landing, so its kinetics means little for bulky precursors.", "network": "The steps were listed by rule: the loss of each ligand, the scissions of small fragments, chosen transfers of H and of ligands, and the ways to volatile products. A step outside that list may be faster. A metal complex or silane that any of our cycles doses is taken only in the pose in which it lands, even where a step makes it on the face. Some have a form that is lower by 0.2 to about 2 eV, so such a step can be far too slow. A larger ligand breaks down only by the one or two routes that a rough search with the learned potential PET-MAD found easiest, and takes H in one order. That choice matters: for one Ru precursor, adding other cycles' carbon fragments cut the growth 7 to 600 times, and the precursor's own deposition thousands of times.", "rates": "Harmonic transition-state theory, on the adsorbates' own modes less a saddle's lowest, with those under 50 cm⁻¹ raised to that, and ideal gases with their full entropy. There's no tunnelling, and equivalent paths count once. Diffusion and a molecule's landing in its adsorbed state are assumed to have no barrier. An atom joins or leaves a solid, with no barrier, as a bare adatom. On a flat face a lone one usually lies well above the solid, so the last ligand may leave more easily at a real step or island. A metal atom can also do so with one of the face's O, as at a kink, and in a further run with one halogen. Either can give etching, which may or may not be real. Where DFT's layers of a compound film's own elements, or of Al or Zn, gather into islands, atoms also pass straight between those and the solids, which can speed etching as well as growth, though a step's values are a lone adatom's. Other atoms first have to leave theirs.", "simulation": "Our own mean-field rate equations, with 15 sites a nm² and nothing fitted to measurements, ran from the clean face for up to 100 cycles. Residues can go on building up for thousands, so even a growth that isn't marked as still changing may later fall, or stop. By-products never return, one with a metal, Si or B but no C or H leaves no faster than its vapour pressure in that functional allows (where it isn't also a reactant, and the calculated solids and 100 Pa of O2 can make it up; RPBE's is often many powers of ten above the others', and can give false etching), and the face keeps its structure. In a cycle, residues stay on top and block the face, and a solid that their chemical potentials favour is only noted. The precursor was also run by itself, on the steps that all its cycles on this face share, and once more with its metal's carbides, nitrides, oxides and phosphides free to grow and one atomic layer of the film within reach. Any carbon of its own can also become graphite, with no barrier, in a third such run, and in no other. In those three its own O, and its N except on a nitride, are crowded as its other fragments are. No other solid has a surface of its own, so the model can miss the growth of an oxide that ends a real window. The cycles ended sooner only where they repeated exactly, or were very slow to integrate. Any others are marked as still changing if their deposit varied by over 5% plus 0.005 atoms a nm² in the last 30, unless they swing. A swing's mean can depend on the time steps. Bare foreign adatoms that are under 1e-20 a site name no solid, unless the face also holds islands of them, or bare carbon chains.", "crowding": "A fragment's binding weakens as in DFT's layers of it, or of one with the same two or more atoms other than H, and steeply beyond the densest, which a small cell can make too sharp for a large ligand. Any other, and NH3, is raised by the layer's spreading pressure times its van der Waals footprint, and if it's volatile by at most its binding. Any attraction in DFT's layers is left out, unless single atoms gather into islands. A gas with a calculated vapour pressure counts as volatile above 1e-4 Pa, a sharp switch that can itself start or stop the growth. Only this cycle's own layers lend their curves, so another cycle on this face may crowd the same fragment differently. A molecule that may lie on top of the layer takes almost no room, so one that evaporates slowly can pile up past a layer. A metal complex's saddle is raised as its reactants are, and any other by the mean of its two sides. There are no hydrogen bonds between unlike species, so NH3 and H2O are hindered too much. In 5678 of our rev-vdW-DF2 calculations of a fragment or a saddle in a layer of another, made after this rule was chosen, the mean rise was 0.52 eV, and 0.80 eV by this rule, whose mean error was 0.50 eV (77% of the rises' mean size). 40% of those layers were of O, CO, Cl or F, and 75% on pure metals. A full layer can jam, since a step's products need their whole size in it, which can give a false lack of growth. Growth can be very sensitive to those sizes: making one residue 7% smaller cut one cycle's a hundredfold, and giving fragments that differ only in H their own sizes, in place of one, moved some onsets by over 200 K, in several functionals alike. The model also assumes that H crowds only H, that bare metal atoms crowd only each other, that a co-reactant's own O, N, halogen, Si, B, Al or Zn species crowd only each other (but for O beside a halide or oxide precursor), and that all the rest crowd each other. In DFT's layers those groups do crowd each other. The assumption stands in for a real layer's defects and for reactions on top of it, so the groups' amounts can add up to more than a real face holds. One further run has a single group. Where a layer was calculated in two cells, and its lone fragment binds more strongly in the wider one than in the narrower, that gain is left out, as is any smaller repulsion."}, "checks_against_measurements": ["This model missed our pass mark against published processes (70% of each outcome right, and temperatures within 50 K, better than guessing their median and 75% in order). So did an earlier version, whose cases guided its changes. It ran at its own doses, on flat faces, and is fitted to no case, but wasn't built blind to any. Growth counted, self-limited or not, at any temperature that the paper tried, unless one foreign solid stayed favoured. The figures are rev-vdW-DF2's. Its new cases are too few for a pass. Of 6 processes that grew the metal, it grew it in 3, but all of those are just old cases with one more dose. In 6 that grew an oxide or a nitride, it grew no metal, but nothing else either. For 7 precursors, its temperatures of decomposition were a mean 219 K from the published ones (42% of the absolute temperature; +162 K with its sign), or 120 K (23%; +40 K) if their carbon can become graphite, against 85 K for guessing their median. Many of the published ones are only upper bounds, and one is disputed. On the old cases, which are no test of the changes, it grew the metal in 19 of the 24 that did (RPBE in 4, and rev-vdW-DF2 in 2 if every adsorbate crowds every other), and wrongly in 3 of the 11 that didn't. It was off by 78 K (16%; +58 K) in 18 lowest reported temperatures of growth, against 47 K for guessing, and by 267 K (50%; +255 K) in 8 of decomposition, or 126 K (24%; +37 K) with graphite, against 86 K. Temperatures outside 50 to 650 °C count as those ends, and without graphite 9 of the 15 precursors didn't decompose below 650 °C. Most of the processes that grew the metal burn the ligands of Ru, Rh or Ir, and none confirms the model's growth from a chloride, or of a silicide or an aluminide.", "The model also missed our pass mark on published processes for Co, Cu, Ni, Pt, W and four nitrides, with no silicide or aluminide among them. They were listed beforehand, but the model was then changed after runs on closely related cycles, and a few weren't calculated. In rev-vdW-DF2 it grew the metal in 13 of 15 that did (7 if every adsorbate crowds every other, and 4 in RPBE), though two of those were only a Cu precursor's own decomposition. The count stayed at 13 until more of nitrogen's steps were added, which made it 14, but that came after these results had been seen, so the gain is no test. It grew the metal in just 2 of 12 more that had been set aside as poorer tests. It grew a conducting nitride in 2 of 10 that did, and only from 450 °C. Of 28 that gave an oxide, another nitride or nothing, it wrongly grew the conductor in 11 (4 with that crowding), and nothing in 14. With O₂ or O₃ as the only co-reactant, all 12 processes of Co, Cu, Ni and W really gave oxides, but it gave the metal in 7. It was off by a mean 122 K (23% of the absolute temperature; +89 K with its sign) in 11 lowest reported temperatures of growth, most of all on the nitrides, against 79 K for guessing their median. In 11 temperatures of decomposition, many only bounds and none on Cu or Ni, it was off by 264 K (51%; +264 K), or 135 K (26%; +84 K) with graphite, against 66 K. Those figures count as 650 °C the 2 that didn't grow below that, and the 7 that didn't decompose (1 with graphite).", "Against the tabulated enthalpies of 26 whole reactions of 12 precursors (halides, carbonyls and RuO₄), for each molecule of precursor, the mean absolute error was 1.57 eV (47% of the mean size) in rev-vdW-DF2, 1.59 (47%) in r²SCAN+rVV10, 1.94 (57%) in optB88-vdW and 1.76 (52%) in RPBE. Every one was too far uphill in every method, so the methods' spread doesn't show this error. VASP repeated three of them in all but RPBE, and was a further 0.05 to 0.36 eV uphill (2% to 13% of the error). In rev-vdW-DF2, 93 differences between them of over 0.3 eV (5.1 on average) were 15% off, and 95% had the right sign. So rev-vdW-DF2 missed our pass mark (0.5 eV and 15%). For 3 that burn two precursors' ligands, the mean absolute error was 5.53 eV (8.9% of the mean size) in rev-vdW-DF2, 4.46 (7.1%) in r²SCAN+rVV10, 5.67 (9.1%) in optB88-vdW and 4.88 (7.8%) in RPBE. So rev-vdW-DF2 missed our pass mark (the same).", "Against 15 barriers of small molecules on Ru, Rh, Ir and NiAl, derived from measurements (three are those of functionals that match molecular beams, one of them RPBE), the mean absolute error was 0.41 eV (46% of the mean size) in rev-vdW-DF2, 0.50 (55%) in r²SCAN+rVV10, 0.35 (39%) in optB88-vdW and 0.16 (18%) in RPBE. On average rev-vdW-DF2 put the 7 from the gas 0.56 eV (77%) too low, the 5 splittings on the surface 0.29 eV (31%) too low and the 3 recombinations 0.28 eV (22%) too high. In rev-vdW-DF2, 29 differences between them of over 0.2 eV (0.87 on average) were 58% off, and 86% had the right sign. So rev-vdW-DF2 missed our pass mark (0.2 eV and 25%, with differences under 50% off and 85% right in sign). RPBE met it. Trends between faces are barely tested. No measured case had a halogen, a precursor or a large ligand, or was on Mo or a silicide.", "Against 9 binding energies of H, O and small molecules on Ru, Rh and Ir, derived from measurements, the mean absolute error was 0.33 eV (29% of the mean size) in rev-vdW-DF2, 0.49 (43%) in r²SCAN+rVV10, 0.33 (29%) in optB88-vdW and 0.29 (25%) in RPBE. In rev-vdW-DF2, all of them were too strong. RPBE's error is mostly that of NH₃ and two alkanes, which it binds too weakly or not at all. In rev-vdW-DF2, 7 differences between them of over 0.2 eV (0.61 on average) were 25% off, and 100% had the right sign. So rev-vdW-DF2 missed our pass mark (0.2 eV and 25%, with differences under 50% off and 85% right in sign). Trends between faces are barely tested. No measured case had a halogen, a precursor or a large ligand, or was on Mo or a compound."], "this_network": {"fragments": 56, "steps": {"with a saddle": 90, "with an estimated top": 2, "dropped, since a fragment of theirs falls apart by itself": 1}, "layers": 12}, "how_steps_are_given": "Each functional's list is the reaction energy and the barrier (electronic, in eV), and log10 of the rate constant per second at 200, 300 and 400 °C. All are for the bare face, and count from reactants that lie apart, so crowding changes them. A rate is the constant times each reactant's coverage, and a landing's is for one site at its dose's pressure. The bonds and the prefactor are rev-vdW-DF2's, and the prefactor goes with the electronic barrier at 300 °C. The lists of fastest steps rank only scissions, chosen transfers and desorption, and not additions or most other reverse steps, which may be faster.", "cycle": {"simulation": "rev-vdW-DF2's at 450 °C", "outcome": "self-limited growth", "its last cycle's balance for each Cu atom, to two figures, without traces but with side reactions, which an endless supply of gas can make huge": "0.25 [CuCl]3(g) + 0.057 [CuCl]4(g) + 87 (CH3)2NNH2(g) → Cu(s) + 0.15 HN(CH3)2(g) + 86 CH3NCH2(g) + 0.19 CH2NH(g) + 0.43 NHNH(g) + 1.1 HCN(g) + 5.8 H2(g) + 1.3 N2(g) + 0.99 HCl(g) + 83 NH3(g)", "route": "One closed route along that cycle's net flows, for one unit of Cu. Others run beside it, so its net reaction needn't be the balance.", "net": {"reaction": "1/3 [CuCl]3(g) + 5/6 (CH3)2NNH2(g) → Cu(s) + 5/6 CH3NCH2(g) + 1/6 N2(g) + HCl(g) + 1/2 NH3(g)", "electronic energy, and free energy at 200, 300 and 400 °C with each gas at 1 bar, in eV": {"rev-vdW-DF2": [-0.19, -1.27, -1.46, -1.65], "r²SCAN+rVV10": [-0.23, -1.31, -1.5, -1.69], "optB88-vdW": [-0.19, -1.27, -1.46, -1.65], "RPBE": [-0.23, -1.31, -1.5, -1.7]}, "agreement": "The functionals agree on the sign at 300 °C, where they differ by up to 0.04 eV, or 3% of its mean size.", "by_other_methods": {"about": "Enthalpy at 298 K, partly from measurement. The gases and the solid's free atoms are in each method, in Gaussians, with rev-vdW-DF2's vibrations. The atoms condense by their elements' measured enthalpies of sublimation (CRC Handbook, 2000), and a compound forms from its elements in rev-vdW-DF2. It has no spin–orbit coupling, whose lowering of a heavy atom would put deposition further downhill. No rate or simulation uses it. Against the tabulated enthalpies of 12 reductions of gaseous halides and oxides by H₂, the mean absolute error was 0.46 eV (20% of the mean size) in ωB97M-V, 0.55 (23%) in ωB97M(2) and 0.35 (15%) in CCSD(T). So ωB97M-V missed our pass mark (0.5 eV and 15%). On the 26 reactions by which the slabs' methods were checked, the mean absolute error was 0.72 eV (21% of the mean size) in ωB97M-V, 0.85 (25%) in ωB97M(2) and 0.32 (9.4%) in CCSD(T). On the 3 that burn ligands, the mean absolute error was 1.68 eV (2.7% of the mean size) in ωB97M-V, 1.68 (2.7%) in ωB97M(2) and 0.32 (2.1%) in CCSD(T) (on the 1 that gave a value). No scored case had Rh or Ir.", "enthalpy_at_25_°C_eV": {"CCSD(T)": -0.16, "ωB97M-V": -0.22, "ωB97M(2)": -0.08}}}, "doses": [{"dose": "[CuCl]3", "sum": "1/3 [CuCl]3(g) → Cu(s) + Cl*", "steps": [{"step": "[CuCl]3(g) → 3 CuCl*", "times": "1/3", "rev-vdW-DF2": [-1.77, 0.0, 2.9, 3.3, 3.4], "r²SCAN+rVV10": [-2.42, 0.0, 2.6, 3.0, 3.3], "optB88-vdW": [-1.87, 0.0, 2.8, 3.2, 3.4], "RPBE": [-0.22, 0.0, 2.0, 2.0, 2.0]}, {"step": "CuCl* → Cu* + Cl*", "rev-vdW-DF2": [0.05, 0.18, 10.5, 10.8, 11.1], "r²SCAN+rVV10": [0.04, 0.18, 10.4, 10.8, 11.0], "optB88-vdW": [0.07, 0.19, 10.4, 10.8, 11.0], "RPBE": [0.14, 0.25, 9.7, 10.2, 10.5], "bonds_at_the_saddle": "Cu–Cl 3.08 Å", "log10_prefactor": 12.4}, {"step": "Cu* → Cu(s)", "reaction_energy_eV": {"rev-vdW-DF2": -0.81, "r²SCAN+rVV10": -0.97, "optB88-vdW": -0.76, "RPBE": -0.7}}]}, {"dose": "(CH3)2NNH2", "sum": "5/6 (CH3)2NNH2(g) + Cl* → 5/6 CH3NCH2(g) + 1/6 N2(g) + HCl(g) + 1/2 NH3(g)", "steps": [{"step": "(CH3)2NNH2(g) → (CH3)2NNH2*", "times": "5/6", "rev-vdW-DF2": [-0.9, 0.0, 5.0, 5.0, 4.9], "r²SCAN+rVV10": [-1.18, 0.0, 5.0, 5.0, 4.9], "optB88-vdW": [-0.96, 0.0, 5.0, 5.0, 4.9], "RPBE": [0.2, 0.2, -2.3, -1.7, -1.2]}, {"step": "(CH3)2NNH2* → N(CH3)2* + NH2*", "times": "5/6", "rev-vdW-DF2": [-0.48, 0.88, 5.5, 6.9, 8.0], "r²SCAN+rVV10": [-0.72, 0.86, 5.7, 7.1, 8.1], "optB88-vdW": [-0.5, 0.81, 6.2, 7.5, 8.5], "RPBE": [-0.37, 0.84, 5.9, 7.3, 8.3], "bonds_at_the_saddle": "N–N 2.17 Å", "log10_prefactor": 14.7}, {"step": "N(CH3)2* → CH3NCH2* + H*", "times": "5/6", "rev-vdW-DF2": [0.18, 1.01, 4.4, 6.0, 7.2], "r²SCAN+rVV10": [0.2, 1.03, 4.1, 5.8, 7.0], "optB88-vdW": [0.19, 1.05, 4.0, 5.6, 6.9], "RPBE": [0.04, 1.0, 4.4, 6.0, 7.2], "bonds_at_the_saddle": "C–H 1.56 Å", "log10_prefactor": 14.8}, {"step": "CH3NCH2* → CH3NCH2(g)", "times": "5/6", "rev-vdW-DF2": [0.78, 0.78, 8.9, 10.1, 11.0], "r²SCAN+rVV10": [0.98, 0.98, 6.8, 8.4, 9.5], "optB88-vdW": [0.83, 0.83, 8.4, 9.7, 10.6], "RPBE": [0.04, 0.04, 13.0, 13.1, 13.1], "log10_prefactor": 17.0}, {"step": "2 NH2* → NH3* + NH*", "times": "1/3", "rev-vdW-DF2": [-0.13, 0.62, 7.8, 8.7, 9.4], "r²SCAN+rVV10": [-0.07, 0.71, 6.9, 8.0, 8.7], "optB88-vdW": [-0.12, 0.64, 7.6, 8.5, 9.2], "RPBE": [-0.19, 0.61, 7.9, 8.8, 9.5], "bonds_at_the_saddle": "N–H 1.21 Å, N–H 1.40 Å", "log10_prefactor": 14.2}, {"step": "NH2* + NH* → NH3* + N*", "times": "1/6", "rev-vdW-DF2": [0.7, 1.13, 2.4, 4.3, 5.6], "r²SCAN+rVV10": [0.82, 1.29, 0.7, 2.9, 4.4], "optB88-vdW": [0.7, 1.14, 2.2, 4.2, 5.5], "RPBE": [0.56, 1.05, 3.2, 4.9, 6.2], "bonds_at_the_saddle": "N–H 1.20 Å, N–H 1.45 Å", "log10_prefactor": 14.2}, {"step": "NH3* → NH3(g)", "times": "1/2", "rev-vdW-DF2": [0.68, 0.68, 8.7, 9.7, 10.4], "r²SCAN+rVV10": [0.82, 0.82, 7.1, 8.4, 9.3], "optB88-vdW": [0.68, 0.68, 8.6, 9.6, 10.3], "RPBE": [0.22, 0.22, 13.0, 13.1, 13.1], "log10_prefactor": 15.6}, {"step": "NH* + N* → NHN*", "times": "1/6", "rev-vdW-DF2": [0.05, 1.27, -0.1, 2.2, 3.9], "r²SCAN+rVV10": [0.38, 1.43, -1.8, 0.9, 2.7], "optB88-vdW": [0.03, 1.27, -0.1, 2.3, 3.9], "RPBE": [-0.3, 1.25, 0.1, 2.4, 4.0], "bonds_at_the_saddle": "N–N 1.91 Å", "log10_prefactor": 13.4}, {"step": "NHN* → N2* + H*", "times": "1/6", "rev-vdW-DF2": [-1.45, 0.45, 9.3, 10.1, 10.6], "r²SCAN+rVV10": [-1.49, 0.45, 9.3, 10.1, 10.6], "optB88-vdW": [-1.5, 0.43, 9.4, 10.2, 10.7], "RPBE": [-1.84, 0.35, 10.3, 10.9, 11.4], "bonds_at_the_saddle": "N–H 1.06 Å", "log10_prefactor": 14.0}, {"step": "N2* → N2(g)", "times": "1/6", "rev-vdW-DF2": [0.07, 0.07, 12.5, 12.5, 12.5], "r²SCAN+rVV10": [0.1, 0.1, 12.2, 12.2, 12.2], "optB88-vdW": [0.1, 0.1, 12.2, 12.2, 12.2], "RPBE": [-0.06, 0.0, 13.0, 13.1, 13.1], "log10_prefactor": 13.1}, {"step": "Cl* + H* → HCl*", "rev-vdW-DF2": [1.12, 1.33, 0.5, 2.9, 4.6], "r²SCAN+rVV10": [1.51, 1.6, -2.3, 0.6, 2.6], "optB88-vdW": [1.08, 1.33, 0.6, 3.0, 4.6], "RPBE": [0.76, 1.2, 2.0, 4.1, 5.7], "bonds_at_the_saddle": "Cl–H 1.61 Å", "log10_prefactor": 14.7}, {"step": "HCl* → HCl(g)", "rev-vdW-DF2": [0.19, 0.19, 11.7, 11.9, 12.0], "r²SCAN+rVV10": [0.25, 0.25, 11.0, 11.4, 11.6], "optB88-vdW": [0.22, 0.22, 11.3, 11.6, 11.8], "RPBE": [-0.05, 0.0, 13.0, 13.1, 13.1], "log10_prefactor": 13.5}]}]}, "competing_reactions": {"fastest_steps_of_each_reactant_and_ligand": {"CuCl*": [{"step": "CuCl* → Cu* + Cl*", "values": "as above"}, {"step": "CuCl* + H* → Cu* + HCl*", "note": "Its top isn't a converged saddle, but is held where a learned potential's was.", "rev-vdW-DF2": [1.18, 1.18, 1.7, 4.0, 5.6], "r²SCAN+rVV10": [1.54, 1.54, -1.8, 1.1, 3.2], "optB88-vdW": [1.15, 1.16, 2.0, 4.2, 5.8], "RPBE": [0.9, 1.0, 3.7, 5.6, 7.0], "log10_prefactor": 14.4}, {"step": "CuCl* → CuCl(g)", "rev-vdW-DF2": [2.44, 2.44, -9.7, -5.3, -2.2], "r²SCAN+rVV10": [2.93, 2.93, -14.9, -9.6, -5.9], "optB88-vdW": [2.47, 2.47, -9.9, -5.5, -2.4], "RPBE": [1.69, 1.69, -1.7, 1.3, 3.4], "log10_prefactor": 16.2}], "(CH3)2NNH2*": [{"step": "(CH3)2NNH2* → (CH3)2NNH2(g)", "rev-vdW-DF2": [0.9, 0.9, 8.6, 10.1, 11.1], "r²SCAN+rVV10": [1.18, 1.18, 5.6, 7.6, 9.0], "optB88-vdW": [0.96, 0.96, 8.0, 9.6, 10.7], "RPBE": [-0.2, 0.0, 13.0, 13.1, 13.1], "log10_prefactor": 18.0}, {"step": "(CH3)2NNH2* → N(CH3)2* + NH2*", "values": "as above"}, {"step": "(CH3)2NNH2* → CH3N(CH2)NH2* + H*", "rev-vdW-DF2": [0.58, 1.16, 2.6, 4.5, 5.8], "r²SCAN+rVV10": [0.41, 1.21, 2.1, 4.0, 5.4], "optB88-vdW": [0.66, 1.23, 1.9, 3.9, 5.3], "RPBE": [0.77, 1.17, 2.5, 4.4, 5.7], "bonds_at_the_saddle": "C–H 1.92 Å", "log10_prefactor": 14.7}]}, "the_precursor_alone": {"about": "One dose and purge of the precursor on the clean face at 400 °C, in rev-vdW-DF2's simulation.", "gases_given_off_less_taken_up_per_nm2": {"[CuCl]3(g)": -1.6, "[CuCl]4(g)": -0.59, "CuCl(g)": -0.21}, "left_on_each_nm2": {"Cl*": 7.4}, "one_of_its_routes": "[CuCl]3(g) → 3 Cu(s) + 3 Cl*", "steps": [{"step": "[CuCl]3(g) → 3 CuCl*", "values": "as above"}, {"step": "CuCl* → Cu* + Cl*", "times": "3", "values": "as above"}, {"step": "Cu* → Cu(s)", "times": "3", "values": "as above"}]}, "by_thermodynamics": {"about": "Each reactant's most favourable overall reaction by itself or with the film, whatever its rate, among the calculated solids and this network's gases, by rev-vdW-DF2's free energy at 300 °C.", "[CuCl]3": {"reaction": "[CuCl]4(g) → 4 CuCl(s)", "electronic energy, and free energy at 200, 300 and 400 °C with each gas at 1 bar, in eV": {"rev-vdW-DF2": [-1.08, -0.29, -0.14, 0.01], "r²SCAN+rVV10": [-1.72, -0.92, -0.77, -0.62], "optB88-vdW": [-1.43, -0.63, -0.48, -0.33], "RPBE": [1.23, 2.03, 2.17, 2.32]}, "agreement": "The functionals disagree on the sign at 300 °C, where they differ by up to 2.94 eV, or 330% of its mean size."}, "(CH3)2NNH2": {"reaction": "(CH3)2NNH2(g) → N2(g) + 2 CH4(g)", "electronic energy, and free energy at 200, 300 and 400 °C with each gas at 1 bar, in eV": {"rev-vdW-DF2": [-1.71, -3.26, -3.54, -3.81], "r²SCAN+rVV10": [-1.76, -3.32, -3.59, -3.87], "optB88-vdW": [-1.83, -3.38, -3.66, -3.94], "RPBE": [-2.3, -3.86, -4.13, -4.41]}, "agreement": "The functionals agree on the sign at 300 °C, where they differ by up to 0.59 eV, or 16% of its mean size."}}, "decomposition_in_the_gas": {"method": "Single points in Gaussian bases in our DFT code, on PBE0-D3(BJ) structures, for the single steps that a search with the learned potential OrbMol-v2 found likeliest. Saddles have transition-state theory's rates, and bonds that break without one a ceiling, from rejoining at every collision. The rates are for 10 Pa of the vapour in 100 Pa of N2, and are forward ones alone, so less is lost where the products rejoin. Surfaces, chains and routes of several steps aren't counted, and can be far faster. Against 5 measured rates of silanes' and aluminium alkyls' eliminations at high pressure, the rates were off by a mean factor of 18.1 in ωB97M-V, 19.8 in PBE0-D3(BJ) and 86.0 in r²SCAN-D4. As free-energy barriers, in ωB97M-V, 8 differences between them of over 0.2 eV (0.68 on average) were 29% off, and 100% had the right sign. So ωB97M-V missed our pass mark (tenfold, with differences under 50% off and 85% right in sign). No transition metal's rate was checked, nor the slowing at low pressure. These rates aren't in the simulation.", "[CuCl]3": {"fastest_at_400_°C": "CuCl → Cu + Cl", "doubts": ["These are the rates of the route through single CuCl alone, and neither the vapour's rate nor a ceiling on it: at 300 °C it's mostly oligomers, which may decompose far faster by themselves."], "log10 of the calculated channels' forward rate per second at 200, 300 and 400 °C": {"ωB97M-V": [-45.8, -35.2, -27.9], "PBE0-D3(BJ)": [-34.2, -27.0], "r²SCAN-D4": [-48.6, -37.5, -29.8], "ωB97M(2)": [-47.5, -36.6, -29.0]}, "notes_on_the_results": {"doubts": ["The splitting of Cu2Cl2 or Cu3Cl3 or Cu4Cl4 isn't counted as decomposition. In ωB97M-V, under 0.1% of the formula units in 10 Pa are single CuCl at 100 °C, and under 0.1% at 400 °C. The total lacks their reactions with each other, and the oligomers' own channels."]}}, "(CH3)2NNH2": {"fastest_at_400_°C": "(CH3)2NNH2 → N(CH3)2 + NH2", "log10 of a ceiling on the calculated channels' forward rate per second at 200, 300 and 400 °C": {"ωB97M-V": [-9.6, -4.9, -1.7], "PBE0-D3(BJ)": [-8.5, -4.0, -1.1], "r²SCAN-D4": [-6.3, -2.5, 0.1], "ωB97M(2)": [-10.2, -5.3, -2.0], "CCSD(T)": [-9.4, -4.7, -1.6]}}}}, "simulated_growth": {"about": "Simulated every 25 °C. Growth is the metal's atoms a nm² in the last cycle, and counts from 0.15. It's unlimited, as in chemical vapour deposition, if it's over 30 or if a dose of the precursor by itself still deposits over a quarter as much after 200 to 1,900 s of it, on the shared steps, which lack any traps or routes that this cycle's add. That deposit may then still be changing, by tenfold or more. What one reactant deposits otherwise is named at about that share, and etching is a net loss of the metal. Such rates assume an endless supply of gas. Self-limited growth needn't be saturated, since the cycle may clear the residues that stop a reactant by itself. A window is where growth is self-limited, the metal's share of the deposit is within 9 at.% of the film's, the precursor doesn't go on depositing with its residues, and no foreign solid is named. One is named only if it's favoured at the end of every dose (in unlimited growth, of the precursor's), among the elements and the incomplete set of compounds, nearly all binary, that were calculated. The face also has to hold over one atom a nm² of each of its foreign elements, even if only in whole ligands, so a solid may be favoured within a window too. Of several, the one that gains most for each of its atoms is named, though another may be more stable. All four functionals put every checked deposition from a halide, a carbonyl or RuO4 too far uphill, by about half of its enthalpy's mean size, so a lack of growth, or etching, may be false even where they agree.", "doubt": "For this halide the functionals may err downhill. rev-vdW-DF2's enthalpy of 1/4 [CuCl]4(g) → Cu(s) + 1/2 Cl2(g) at 25 °C is 0.72 eV, 28% under ωB97M-V's 1.00 (which uses the metal's measured sublimation), and optB88-vdW's is near it. So their growth, above all by the precursor alone, may be false or begin too cold. In rev-vdW-DF2 CuCl's dose is over 10,000 times its vapour pressure at 50 °C, so it would probably just condense there. The model doesn't let it, so any growth there may be false.", "rev-vdW-DF2": {"outcomes": {"50 to 425 °C": "no growth of Cu", "450 to 550 °C": "self-limited growth", "575 to 650 °C": "unlimited growth"}, "°C": [100, 150, 200, 250, 300, 350, 400], "Cu in a cycle": [0, 0, 0, 0, 0.0073, 0.028, 0.026], "Cu from the precursor alone": [0, 0, 0, 0, 0, 0, 0.013], "at_400_°C_where_the_cycles_give_no_growth": {"left_on_each_nm2": {"Cl*": 7.6}, "most_limiting_step": "(CH3)2NNH2* → N(CH3)2* + NH2*, in the dose and purge of (CH3)2NNH2. Its barrier on the bare face is 0.88 eV. Made ten times faster both ways, it raises the growth a few cycles later from 0.026 to 7.2, the most of 12 tried that pile up no residue. Over the last 20 of 200 more cycles the mean growth is 7.2 with that haste, and 0.026 without."}}, "r²SCAN+rVV10": {"outcomes": {"50 to 325 °C": "no growth of Cu", "350 to 425 °C": "self-limited growth", "450 to 525 °C": "self-limited growth, with solid C favoured", "550 to 600 °C": "self-limited growth", "625 to 650 °C": "unlimited growth"}, "°C": [100, 150, 200, 250, 300, 350, 400], "Cu in a cycle": [0, 0, 0, 0, 0.025, 0.17, 3.2], "Cu from the precursor alone": [0, 0, 0, 0, 0, 0, 0], "at_325_°C_where_the_cycles_give_no_growth": {"left_on_each_nm2": {"Cl*": 7.4, "N*": 1.9, "NH*": 0.34}, "most_limiting_step": "(CH3)2NNH2* → N(CH3)2* + NH2*, in the dose and purge of (CH3)2NNH2. Its barrier on the bare face is 0.86 eV. Made ten times faster both ways, it raises the growth a few cycles later from 0.064 to 0.2, the most of 11 tried that pile up no residue. Over the last 20 of 200 more cycles the mean growth is 0.18 with that haste, and 0.057 without."}}, "optB88-vdW": {"outcomes": {"50 to 325 °C": "no growth of Cu", "350 to 600 °C": "self-limited growth", "625 to 650 °C": "unlimited growth"}, "°C": [100, 150, 200, 250, 300, 350, 400], "Cu in a cycle": [0, 0, 0, 0.017, 0.065, 0.23, 0.65], "Cu from the precursor alone": [0, 0, 0, 0, 0, 0, 0], "at_325_°C_where_the_cycles_give_no_growth": {"left_on_each_nm2": {"Cl*": 7.3, "N*": 0.37, "NH*": 0.081}, "most_limiting_step": "(CH3)2NNH2* → N(CH3)2* + NH2*, in the dose and purge of (CH3)2NNH2. Its barrier on the bare face is 0.81 eV. Made ten times faster both ways, it raises the growth a few cycles later from 0.12 to 7.4, the most of 12 tried that pile up no residue. Over the last 20 of 200 more cycles the mean growth is 7.4 with that haste, and 0.12 without."}}, "RPBE": {"outcomes": {"50 to 650 °C": "no growth of Cu"}, "°C": [100, 150, 200, 250, 300, 350, 400], "Cu in a cycle": [0, 0, 0, 0, 0, 0, 0], "Cu from the precursor alone": [0, 0, 0, -0.013, 0, 0, 0], "at_400_°C_where_the_cycles_give_no_growth": {"left_on_each_nm2": {}, "most_limiting_step": "(CH3)2NNH2* → N(CH3)2* + NH2*, in the dose and purge of (CH3)2NNH2. Its barrier on the bare face is 0.84 eV. Made ten times faster both ways, it raises the growth a few cycles later from 0.00026 to 0.0012, the most of 16 tried that pile up no residue. Over the last 20 of 200 more cycles the mean growth is 0.0012 with that haste, and 0.00026 without."}}, "rev-vdW-DF2, if every adsorbate crowds every other": {"50 to 450 °C": "no growth of Cu", "475 to 550 °C": "self-limited growth", "575 to 650 °C": "unlimited growth"}, "rev-vdW-DF2, if a metal atom can join or leave the film with one halogen, as at a kink": {"50 to 425 °C": "no growth of Cu", "450 to 550 °C": "self-limited growth", "575 to 650 °C": "unlimited growth"}}, "one_simulated_cycle": {"about": "Cycle 5 of rev-vdW-DF2's simulation at 450 °C, on each nm². Only the largest amounts are given.", "doses": [{"dose": "[CuCl]3", "gases_given_off_less_taken_up": {"[CuCl]3(g)": -1.6, "[CuCl]4(g)": -0.38, "CuCl(g)": -0.35, "N2(g)": 0.12, "Cl2(g)": 0.027}, "left_after_its_purge": {"Cl*": 6.7, "CN*": 0.72, "N*": 0.32}}, {"dose": "(CH3)2NNH2", "gases_given_off_less_taken_up": {"(CH3)2NNH2(g)": -580, "CH3NCH2(g)": 570, "NH3(g)": 550, "H2(g)": 38, "N2(g)": 8.3, "HCN(g)": 7.1, "HCl(g)": 6.5}, "left_after_its_purge": {"CN*": 0.72, "N*": 0.56}}]}, "simulated_window_up_to_400_°C": {"rev-vdW-DF2": "none", "r²SCAN+rVV10": "350 to 400 °C", "optB88-vdW": "350 to 400 °C", "RPBE": "none", "agreement": "The functionals disagree on whether there is one.", "rev-vdW-DF2, if every adsorbate crowds every other": "none", "rev-vdW-DF2, if a metal atom can join or leave the film with one halogen, as at a kink": "none"}}